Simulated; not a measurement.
{"formula": "CaPt3Al5", "space_group": "Pnma", "property": "electric field gradients and quadrupole couplings", "method": {"name": "r²SCAN", "program": "dft", "known_error": "These runs use's own PAW data, which differ from the ground state's."}, "notes": ["The gradients are for atoms at rest. Vzz is the tensor's principal value of largest size. A coupling is the size of eQVzz/h, for the isotope's tabulated quadrupole moment Q (Stone, IAEA, INDC(NDS)-0833, 2021). A site's number counts its element's sites in the structure's order.", "Spin–orbit coupling is left out, which can move the gradients at and beside Pt. In our tests it moved some heavy elements' by next to nothing, and Bi's in Bi₂Se₃ by over half."], "caution": "Some of these results are doubtful; see the notes after them.", "values": {"sites": {"Ca": {"Vzz_1e21_V_per_m2": -1.83, "asymmetry": 0.19, "isotope": "43Ca", "quadrupole_coupling_size_MHz": 1.8, "highest_NQR_line_MHz": 0.385}, "Pt1": {"Vzz_1e21_V_per_m2": 20.8, "asymmetry": 0.04, "Vzz_axis": "at 28° to its shortest bond (to Al)"}, "Pt2": {"Vzz_1e21_V_per_m2": -7.97, "asymmetry": 0.46, "Vzz_axis": "towards a neighbouring Al"}, "Pt3": {"Vzz_1e21_V_per_m2": 11.5, "asymmetry": 0.84, "Vzz_axis": "at 31° to its shortest bond (to Al)"}, "Al1": {"Vzz_1e21_V_per_m2": 1.69, "asymmetry": 0.39, "isotope": "27Al", "quadrupole_coupling_size_MHz": 6.01, "highest_NQR_line_MHz": 1.75}, "Al2": {"Vzz_1e21_V_per_m2": -0.91, "asymmetry": 0.97, "isotope": "27Al", "quadrupole_coupling_size_MHz": 3.21, "highest_NQR_line_MHz": 0.854}, "Al3": {"Vzz_1e21_V_per_m2": -1.05, "asymmetry": 0.05, "isotope": "27Al", "quadrupole_coupling_size_MHz": 3.72, "highest_NQR_line_MHz": 1.12}, "Al4": {"Vzz_1e21_V_per_m2": -0.6, "asymmetry": 0.37, "isotope": "27Al", "quadrupole_coupling_size_MHz": 2.12, "highest_NQR_line_MHz": 0.619}, "Al5": {"Vzz_1e21_V_per_m2": -0.74, "asymmetry": 0.6, "isotope": "27Al", "quadrupole_coupling_size_MHz": 2.62, "highest_NQR_line_MHz": 0.741}}}, "structure": {"cell": {"a": 20.479, "b": 4.099, "c": 7.376}, "sites": [["Ca", "4c", 0.1396, 0.25, 0.1192], ["Pt", "4c", 0.2405, 0.25, 0.6216], ["Pt", "4c", 0.4155, 0.25, 0.92], ["Pt", "4c", 0.4269, 0.25, 0.3366], ["Al", "4c", 0.0169, 0.25, 0.3845], ["Al", "4c", 0.1187, 0.25, 0.6457], ["Al", "4c", 0.2909, 0.25, 0.9318], ["Al", "4c", 0.2992, 0.25, 0.3142], ["Al", "4c", 0.4922, 0.25, 0.6294]], "relaxed_in": "r²SCAN", "starting_structure": "a guess, made by putting other elements into another crystal's structure, and relaxing or resizing it with learned potentials"}, "ground_state": {"method": "r²SCAN", "program": "dft", "energy_above_hull_meV_per_atom": 0, "magnetic_order": "none"}, "notes_on_the_results": {"notes": ["At Pt3, a coarser mesh of k-points changes the gradient by 11%.", "By Löwdin's projections in the DFT code, Pt1's d orbitals hold 9.07 electrons, and dxy + dx²−y² − (dxz + dyz)/2 − dz² is −0.06, with z along the axis of Vzz; Pt2's d orbitals hold 9.05 electrons, and dxy + dx²−y² − (dxz + dyz)/2 − dz² is +0.01, with z along the axis of Vzz; Pt3's d orbitals hold 9.04 electrons, and dxy + dx²−y² − (dxz + dyz)/2 − dz² is −0.06, with z along the axis of Vzz. These counts move charge from anions to cations, so they compare only between sites with like neighbours, and to about 0.03 electron. A positive imbalance makes Vzz more positive, but uneven p orbitals, which aren't counted, often outweigh it.", "The gradient at Pt1, Pt2 and Pt3 is what is left of large parts that cancel.", "At Ca, Al1, Al2, Al3, Al4 and Al5, a coarser mesh of k-points may change the gradient by up to a quarter, or by 0.04 × 10²¹ V/m² where it is small.", "We haven't compared a gradient at Pt1, Pt2 and Pt3 with measurement, so the known error doesn't cover it.", "Where the asymmetry is near 1, Vzz's sign and axis say little."]}, "run_times": {"this_property": ["r²SCAN single point with electric field gradients (36 atoms, 168 k-points): 4.9 min on 4 vCPUs (Intel Xeon).", "r²SCAN single point with electric field gradients on a coarser k-mesh as a check (36 atoms, 100 k-points): 48 s on 4 vCPUs (Intel Xeon).", "r²SCAN single point (36 atoms, 160 k-points): 53 s on 16 vCPUs (Intel Xeon).", "Together these used 37 vCPU-minutes."]}}